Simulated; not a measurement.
{"material": "amorphous Si₅₄Al₃₀Ca₁₆ oxide", "family": "silicate glasses and oxynitrides", "design": {"base": "Si", "second": "Al", "second_percent": 30, "third": "Ca", "third_percent": 16, "fourth": null, "fourth_percent": 0, "nitrogen": 0}, "nominal_atomic_percent": {"Al": 11.15, "Ca": 5.95, "O": 62.83, "Si": 20.07}, "method": "One cell of this glass, which learned potentials quenched from the melt and DFT then relaxed. One cell's values scatter about the glass's. Springs kept the hot anions from pairing. So fast a quench leaves more disorder than a real glass has, and the composition may really crystallise or unmix. VASP then calculated the cells in r²SCAN+rVV10 at one k-point, without spin. A cell counts as relaxed if no force is over 0.15 eV/Å. A learned potential proposes how the ions follow a strain or a field, and directions in which it slides are pinned. That can leave one cell's modulus a fifth too high. The moduli are Voigt's averages, an upper bound. Neighbours are counted within 1.32 times the cation's usual distance to its three nearest anions, and their means are over the cations. The mean bond length averages each kind of bond's median. The formation energy is from the elements' crystals and molecules, whose runs had their own cutoff and k-meshes, with no correction. The electrons' responses are plain r²SCAN's. The spectrum is of independent electrons on a finer mesh, with the empty bands raised by HSE06's shift. Tauc's line is fitted where α is 30,000 to 200,000 per cm, and no gap is given where it ends well below the cells' lowest transitions. The index is at 633 nm, from ε∞ in a finite field, with that spectrum's dispersion.", "check_against_measurements": {"summary": "Against measurements on dense films and bulk glasses of oxides and oxynitrides, this method's mean error, and its root-mean-square error in a change, were: density 1% low and 5% (45 cases); Young's modulus 18% low and 21% (29 cases); index 1% high and 3% (34 cases); dielectric constant κ 3% low and 37% (76 cases); Tauc gap 13% low and 23% (31 cases, and 1 with no value). Over amorphous materials of all sorts, they were 1% high and 2% for 50 bond lengths, and 1% high and 13% for 53 coordination numbers. No formation energy or thermal conductivity was compared.", "properties": {"density": {"bar": "met", "least_change_taken_as_resolved": "12%"}, "Young's modulus": {"bar": "missed, with an error in a change of 21% (23% among films), against a bar of 11% and 64% for predicting no change", "least_change_taken_as_resolved": "26%"}, "refractive index": {"bar": "missed, with an error in a change of 4.1% among films, against a bar of 3.5% and 19% for predicting no change", "least_change_taken_as_resolved": "7%"}, "dielectric constant κ": {"bar": "missed, with an error in a change of 37% (45% among films), against a bar of 15% and 90% for predicting no change", "least_change_taken_as_resolved": "57%"}, "Tauc gap": {"bar": "missed, with an error in a change of 23%, against a bar of 9% and 39% for predicting no change", "least_change_taken_as_resolved": "26%"}, "mean bond length": {"bar": "missed, with an error in a change of 2.7% among films, against a bar of 2% and 22% for predicting no change", "least_change_taken_as_resolved": "4%"}, "mean coordination number": {"bar": "missed, with an error in a change of 13% (15% among films), against a bar of 10% and 69% for predicting no change", "least_change_taken_as_resolved": "17%"}}}, "atoms_in_the_cell": {"Al": 12, "Ca": 6, "O": 64, "Si": 20}, "density_g_per_cm3": 2.59, "youngs_modulus_gpa": 71.189, "mean_coordination": 4.316, "mean_bond_length_angstrom": 1.831, "formation_energy_ev_per_atom": -3.102, "static_dielectric_constant": 6.248, "refractive_index": 1.564, "tauc_gap_ev": 6.405, "bulk_modulus_gpa": 44.996, "shear_modulus_gpa": 28.791, "electronic_dielectric_constant": 2.413, "hse06_gap_between_levels_at_gamma_ev": 5.596, "failures": [], "structure_from_the_learned_potential": {"cubic_cell_side_angstrom": 11.164, "positions_angstrom": {"Al": [[0.784, 1.761, 6.3], [10.641, 6.043, 1.438], [9.62, 8.497, 3.257], [0.479, 7.597, 5.343], [0.332, 6.961, 7.811], [5.818, 8.104, 2.045], [7.517, 3.739, 4.459], [1.796, 4.2, 7.968], [9.343, 2.051, 8.172], [1.727, 10.747, 0.709], [6.72, 1.259, 1.107], [6.798, 6.921, 10.87]], "Ca": [[5.139, 7.689, 5.158], [8.978, 5.119, 7.13], [3.762, 3.548, 5.405], [9.946, 11.112, 10.839], [0.593, 4.659, 4.716], [2.264, 9.387, 8.032]], "O": [[1.915, 5.939, 7.569], [0.427, 0.574, 1.325], [4.36, 8.346, 3.054], [5.338, 4.32, 1.327], [10.693, 2.364, 10.938], [6.191, 3.325, 5.534], [0.814, 4.179, 9.372], [4.355, 10.494, 6.61], [2.946, 5.311, 1.175], [1.963, 6.668, 5.075], [9.732, 8.632, 10.228], [8.097, 2.767, 7.134], [2.919, 10.016, 4.518], [6.576, 10.291, 8.003], [4.215, 5.694, 5.893], [7.094, 8.4, 0.585], [0.774, 9.831, 10.699], [2.148, 0.637, 6.37], [0.659, 8.436, 6.862], [2.4, 9.669, 1.848], [6.516, 11.012, 4.718], [0.14, 1.743, 4.678], [8.718, 0.492, 8.853], [4.284, 1.205, 4.776], [7.921, 11.158, 0.714], [0.98, 7.694, 9.34], [4.489, 10.955, 2.745], [5.675, 1.501, 7.354], [9.06, 3.03, 4.607], [10.238, 2.452, 2.406], [3.462, 3.725, 8.007], [6.595, 6.97, 3.193], [7.51, 4.474, 2.748], [4.278, 11.162, 9.056], [7.464, 7.259, 9.322], [2.585, 4.025, 3.6], [0.615, 5.255, 2.498], [6.652, 9.647, 2.507], [1.439, 3.416, 6.428], [10.275, 4.924, 0.165], [10.855, 1.56, 7.579], [1.514, 3.079, 1.361], [3.554, 7.964, 6.856], [6.306, 1.665, 2.826], [9.475, 3.604, 9.045], [9.304, 9.335, 1.773], [8.496, 11.073, 6.312], [0.155, 7.471, 0.778], [4.489, 2.486, 10.02], [5.413, 0.568, 0.24], [9.837, 6.684, 8.482], [9.232, 6.633, 2.698], [7.407, 2.782, 0.623], [7.476, 5.472, 0.341], [8.487, 9.127, 4.471], [4.516, 5.095, 10.102], [7.926, 5.471, 4.911], [6.009, 3.896, 8.233], [2.769, 0.638, 11.006], [8.804, 9.067, 7.914], [10.77, 6.162, 6.162], [5.163, 6.891, 0.635], [11.144, 8.275, 3.893], [9.015, 0.498, 3.831]], "Si": [[8.911, 7.889, 9.017], [3.354, 0.045, 5.521], [0.197, 2.158, 1.268], [0.187, 8.307, 10.597], [6.509, 2.848, 7.079], [4.612, 3.797, 9.107], [5.477, 0.616, 3.714], [5.258, 0.004, 7.774], [9.916, 1.857, 3.896], [6.958, 4.2, 1.147], [7.868, 6.025, 3.376], [8.13, 10.664, 4.776], [4.218, 0.937, 10.443], [10.615, 3.863, 10.177], [3.471, 9.713, 2.995], [2.935, 6.556, 6.381], [8.175, 10.538, 7.794], [7.79, 9.689, 1.386], [4.413, 5.401, 0.545], [1.993, 4.418, 2.177]]}}, "structure_relaxed_by_dft": {"cubic_cell_side_angstrom": 11.129, "positions_angstrom": {"Al": [[0.765, 1.75, 6.281], [10.595, 6.028, 1.453], [9.602, 8.475, 3.256], [0.516, 7.644, 5.344], [0.349, 6.943, 7.793], [5.792, 8.101, 2.047], [7.489, 3.718, 4.441], [1.781, 4.183, 7.934], [9.295, 2.051, 8.157], [1.721, 10.682, 0.71], [6.715, 1.26, 1.094], [6.762, 6.93, 10.821]], "Ca": [[5.217, 7.635, 5.187], [8.979, 5.098, 7.089], [3.752, 3.52, 5.39], [9.929, 11.072, 10.779], [0.631, 4.719, 4.716], [2.316, 9.344, 8.077]], "O": [[1.925, 5.913, 7.532], [0.429, 0.555, 1.315], [4.356, 8.31, 3.092], [5.316, 4.335, 1.332], [10.663, 2.36, 10.896], [6.155, 3.309, 5.504], [0.787, 4.188, 9.327], [4.327, 10.443, 6.576], [2.915, 5.306, 1.157], [1.997, 6.711, 5.067], [9.702, 8.591, 10.192], [8.066, 2.748, 7.098], [2.842, 9.987, 4.506], [6.558, 10.236, 7.956], [4.229, 5.664, 5.866], [7.07, 8.396, 0.574], [0.783, 9.786, 10.641], [2.14, 0.652, 6.379], [0.709, 8.442, 6.883], [2.37, 9.575, 1.835], [6.469, 10.967, 4.71], [0.128, 1.673, 4.662], [8.677, 0.489, 8.82], [4.25, 1.194, 4.753], [7.929, 0.014, 0.706], [0.994, 7.615, 9.343], [4.427, 10.901, 2.732], [5.648, 1.488, 7.328], [9.029, 3.009, 4.589], [10.195, 2.438, 2.387], [3.439, 3.688, 7.975], [6.582, 6.955, 3.169], [7.489, 4.462, 2.738], [4.266, 11.102, 9.027], [7.407, 7.261, 9.258], [2.595, 4.034, 3.594], [0.602, 5.228, 2.501], [6.624, 9.652, 2.495], [1.405, 3.412, 6.392], [10.224, 4.922, 0.173], [10.814, 1.577, 7.575], [1.517, 3.058, 1.367], [3.615, 7.925, 6.898], [6.271, 1.648, 2.803], [9.409, 3.604, 9.024], [9.28, 9.298, 1.771], [8.475, 11.042, 6.268], [0.158, 7.456, 0.812], [4.476, 2.469, 9.996], [5.422, 0.538, 0.228], [9.812, 6.65, 8.453], [9.224, 6.614, 2.705], [7.376, 2.79, 0.597], [7.451, 5.494, 0.347], [8.434, 9.068, 4.457], [4.499, 5.085, 10.06], [7.896, 5.455, 4.905], [5.988, 3.884, 8.207], [2.768, 0.609, 10.983], [8.798, 9.033, 7.864], [10.753, 6.201, 6.135], [5.129, 6.901, 0.625], [0.001, 8.315, 3.898], [8.955, 0.48, 3.777]], "Si": [[8.879, 7.856, 8.973], [3.317, 0.041, 5.505], [0.197, 2.141, 1.262], [0.189, 8.261, 10.577], [6.479, 2.838, 7.048], [4.591, 3.777, 9.076], [5.435, 0.597, 3.687], [5.238, 11.116, 7.735], [9.877, 1.829, 3.873], [6.936, 4.207, 1.136], [7.849, 6.011, 3.367], [8.083, 10.617, 4.742], [4.214, 0.916, 10.412], [10.56, 3.862, 10.146], [3.426, 9.646, 3.003], [2.968, 6.547, 6.372], [8.156, 10.501, 7.749], [7.772, 9.675, 1.378], [4.386, 5.406, 0.536], [1.986, 4.406, 2.172]]}}, "run_times": ["melt and quench on the learned potential PET-MAD-S 1.6 (with VASP's single points, to correct its pressure), 6 runs (97 to 102 atoms): 2,595 to 10,487 s each on 4 vCPUs (AMD EPYC, Intel Xeon).", "r²SCAN+rVV10 relaxation in VASP, 6 runs (97 to 102 atoms): 289 to 814 s each on 16 vCPUs (AMD EPYC, Intel Xeon).", "r²SCAN response to a field in VASP, 4 runs (97 to 102 atoms): 1,074 to 1,796 s each on 16 vCPUs (AMD EPYC, Intel Xeon).", "r²SCAN response to a field in VASP (again, by damped steps, as the Born charges had missed their sum rule), 3 runs (97 to 102 atoms): 1,246 to 2,837 s each on 16 vCPUs (AMD EPYC, Intel Xeon).", "r²SCAN+rVV10 force constants in VASP, 4 runs (97 to 102 atoms): 571 to 1,074 s each on 16 vCPUs (AMD EPYC).", "r²SCAN+rVV10 elastic constants in VASP, 6 runs (97 to 102 atoms): 757 to 1,433 s each on 16 vCPUs (AMD EPYC).", "HSE06 levels in VASP, 4 runs (97 to 102 atoms): 175 to 232 s each on 16 vCPUs (AMD EPYC, Intel Xeon).", "r²SCAN optical spectrum in VASP, 4 runs (97 to 102 atoms): 424 to 773 s each on 16 vCPUs (AMD EPYC, Intel Xeon)."]}